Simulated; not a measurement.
{"formula": "VAu2", "space_group": "Immm", "property": "relaxed structure and ground state", "method": {"name": "r²SCAN+D4", "program": "dft", "in_general": "The crystal is relaxed with density functional theory in a plane-wave PAW code, using r²SCAN+D4, with spin. That is r²SCAN, a meta-GGA functional, with the D4 correction for dispersion forces. DFT starts from a learned potential's guess (PET-MAD or PET-OMat) where that lies near the starting structure, and from the starting structure too where the guess goes far. A few collinear magnetic orders are tried wherever a moment survives, and the relaxation keeps the starting symmetry unless such an order lowers it. All this is at 0 K, for perfectly ordered crystals, without zero-point energy, spin–orbit coupling or a Hubbard U. D4 adds an attraction between pairs of atoms, whose strength goes by their elements, their numbers of neighbours and their estimated charges, and a term for triples. For many elements the pairs' strength can change abruptly with the number of neighbours, which put steps of up to 40 meV per atom in the energies of their measured crystals as we scaled the cells. Such steps turned up with Be, Na, Mg, K, Ca, Cr, Mn, Fe, Co, Ni, Rb, Sr, Tc, Ru, Pd, In, Sn, Cs, Ba, Eu, Re, Os, Tl and Pb, though seldom with some of them. Smaller ones, of up to about 7 meV per atom, also turned up with some of the other elements, most often Mo and W.", "caveats": ["In our tests, without D4, r²SCAN made most magnetic metals' net moments too large, a few by over half. A weak moment can be several times too large, and even a large one may not be real.", "It is sometimes given in Amm2, a subgroup of this structure's Cmcm."]}, "notes": ["In our tests, without D4, r²SCAN made most magnetic metals' net moments too large, a few by over half. A weak moment can be several times too large, and even a large one may not be real."], "structure": {"cell": {"a": 3.242, "b": 3.573, "c": 8.547}, "sites": [["V", "2a", 0, 0, 0], ["Au", "4i", 0, 0, 0.3368]], "relaxed_in": "r²SCAN+D4", "starting_structure": "a measured one from the Crystallography Open Database", "before_relaxation": {"space_group": "Cmcm", "cell": {"a": 8.482, "b": 4.81, "c": 4.684}, "sites": [["V", "4c", 0, 0.22, 0.25], ["Au", "8g", 0.17, 0.72, 0.25]]}}, "values": {"volume_Å3_per_atom": 16.5, "density_g_per_cm3": 14.92, "formation_energy_eV_per_atom": -0.166, "band_gap_eV": 0.0, "magnetic_order": "antiferromagnetic", "net_spin_moment_μB_per_formula_unit": 0.0, "largest_atomic_spin_moment_μB": 2.19}, "measured": ["Measured at an unlisted temperature, in space group Cmcm: a = 8.482 Å, b = 4.810 Å and c = 4.684 Å (Zeitschrift für Metallkunde 53, 433, 1962; COD 1510476). The relaxed volume is 3.6% larger. The relaxed crystal is more symmetric than the measured one: its cell's shape differs by strains of up to 5.2%, and its atoms are displaced by up to 0.15 Å. The measured crystal has twice as many atoms in its primitive cell."], "notes_on_the_results": {"notes": ["Relaxed VAu₂: space group Immm, 3 atoms in the primitive cell, 16.50 Å³ per atom, 14.92 g/cm³", "The crystal began in space group Cmcm with 6 atoms in the primitive cell, and ended within 0.03 Å of this higher symmetry.", "Neighbours: V has 10 Au (8 at 2.79 and 2 at 2.88 Å) and 2 V at 3.24 Å. Au has 5 V (4 at 2.79 and 1 at 2.88 Å) and 7 Au (1 at 2.79, 4 at 2.83 and 2 at 3.24 Å).", "DFT ends in this structure both from the starting structure and from a learned potential's guess.", "Formation energy: −0.166 eV per atom, from bcc V (space group Im-3m) and fcc Au (space group Fm-3m).", "Magnetism: antiferromagnetic, with no net moment. Spins are opposed in all of the V–V pairs at 3.24 Å and in none at 3.57 Å. The spins form alternating (101) layers, 3.0 Å apart. The moments within atomic spheres, whose radii are about 0.4 of each atom's shortest bond and so grow with it, are V ±2.19 μB.", "This is the lowest state found from 13 collinear starts. On the structure relaxed from parallel spins, rougher runs with fewer k-points give the states these energies in meV per V, by the share of V–V pairs that are opposed: this order (half at 3.39 Å, all at 4.79 Å and half at 4.95 Å), −110; half at 3.39 Å, 3/4 at 4.79 Å and 5/8 at 4.95 Å, −105; half at 3.39 Å, 3/4 at 4.79 Å and half at 4.95 Å, −95; half at 3.39 Å, half at 4.79 Å and 3/4 at 4.95 Å, −92; all at 3.39 Å, none at 4.79 Å and half at 4.95 Å, −36; parallel, 0. With each relaxed and with the full k-points, this state lies 125 meV per V below parallel spins. The list leaves out further states, from −87 up.", "Band gap (r²SCAN+D4): none, so it is a metal. The density of states at the Fermi level, averaged over about 0.1 eV, is 0.44 per eV per atom."]}, "run_times": {"this_calculation": ["r²SCAN+D4 single point, 10 runs: from 10 s (6 atoms, 320 k-points, light settings) to 43 s (12 atoms, 160 k-points, spin-polarised, light settings) on 4 vCPUs (Intel Xeon), summing to 3.9 min.", "r²SCAN+D4 single point, 11 runs (spin-polarised): from 8 s (12 atoms, 160 k-points, light settings) to 34 s (24 atoms, 96 k-points, light settings) on 16 vCPUs, summing to 3.4 min.", "r²SCAN+D4 relaxation, 7 runs (spin-polarised): from 12 s to 54 s (both of those: 6 atoms, 448 k-points, 5 steps) on 16 vCPUs, summing to 3.5 min.", "r²SCAN+D4 relaxation (6 atoms, 144 k-points, spin-polarised, 4 steps): 17 s on 4 vCPUs (Intel Xeon).", "r²SCAN+D4 single point with band energies (6 atoms, 960 k-points, bands at 1,168 k-points, spin-polarised): 38 s on 16 vCPUs (Intel Xeon).", "Together these used 2.3 vCPU-hours."]}}